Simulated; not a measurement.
{"material": "amorphous Mg₁O₀.₈₆N₀.₁ on Si", "family": "amorphous insulators on silicon, germanium and other cubic channels", "design": {"channel": "Si", "host": "Mg", "guest": null, "share": 0.3, "nitrogen": 0.1}, "what": "one periodic stack of amorphous Mg₁O₀.₈₆N₀.₁ and Si(001), with two interfaces", "formula": "Mg76N8O80Si88", "method": "A stack is periodic, with two abrupt interfaces on Si(001), and has no native oxide, interlayer, hydrogen or fixed charge. The insulator has just enough extra anions to take the electrons of the faces' cut bonds. The insulator was melted and quenched between the faces by the learned potential PET-MAD, with every mass set to 25 u, under restraints that keep the channel whole, its back bonds free of anions, the anions apart and the film unpolarised. Then r²SCAN relaxed it for up to about eight steps at one k-point, with the channel's inner planes held, and lined up the two sides by the potentials at their atoms. The insulator's edges are medians over 6 cells of the glass alone, which PET-MAD quenched and r²SCAN relaxed. They are from PBE0 with 1/ε∞ of exact exchange, in one snapshot of PET-MAD's zero-point and 300 K vibrations. The channel's edges are HSE06's at r²SCAN's lattice, with the valence edge raised as spin–orbit coupling raises r²SCAN's. The code is our DFT code, but for the channel's lattice and spin–orbit shift and the glass's ε∞, which are VASP's.", "check_against_measurements": {"summary": "This method failed its check, against internal photoemission from one group on 12 channels and photoemission from seven groups on silicon. Between channels, a change in the insulator's conduction edge over the channel's valence edge was 0.68 eV off (root mean square), where 0.5 was allowed and predicting no change gives 0.70. A change of insulator was 0.69 eV off for electrons, against 0.64, and 0.87 for holes, against 0.92. Without silica, both were about twice as far off as predicting no change. Against internal photoemission, the conduction edges of insulators other than silica lay 0.5 eV too low on silicon, on average, and 0.5 eV too high on germanium. Barriers for holes were 0.7 eV too high on average, and Al₂O₃'s and HfO₂'s on silicon 0.9 to 2.3 eV too high. Nine of the alloy channels weren't compared, SiGe among them. The channel's gap, which the barrier for electrons subtracts, is unchecked, as are the density, the permittivity and the bonds.", "properties": {}}, "caveats": ["The potential feels no long-range field, and it sets where the ions near the interface end up, and so the interface's dipole. Melting eight pairs again in r²SCAN moved their mean barriers by up to 0.7 eV, and the standard errors leave that out.", "A stack has a gap if r²SCAN gives it over 0.3 eV at its one k-point. The others are averaged in, and the mean is unsound if they are the majority.", "By our own rule, a cell is partly crystallised if its cations' strongest Bragg peak is over half a perfect crystal's. Glassy ones have 0.15 to 0.4 of it, and some lie between.", "The hybrid's gaps of these glasses can miss those of real films by about 2 eV either way. Silica's is 9.9 eV against a measured 8.9 (Afanas'ev and Stesmans, 2000)."], "against_photoemission": "This very pair wasn't compared. In the check's MgO on Si, the insulator's conduction edge over the channel's valence edge is 0.80 eV below one group's measured value, and the barrier for holes is 0.31 eV above what follows from that group's gap of the insulator. Nitrogen moves the valence edge, and this design may miss by another amount.", "this_stack": {"electron_barrier_ev": 0.558, "hole_barrier_ev": 2.511, "r2scan_gap_at_one_k_point_ev": 1.036}, "mean_of_all_stacks": {"electron_barrier_ev": 0.842, "hole_barrier_ev": 2.226, "percent_with_a_gap": 100.0}, "partly_crystallised": false, "strongest_bragg_peak_of_the_cations": 0.36, "mean_atom_of_the_channel_faces": {"bonds_to_insulator_anions": 2.0, "bonds_to_insulator_cations": 0.188, "bonds_along_the_face": 0.0, "share_with_under_four_bonds": 0.0}, "largest_force_left_ev_angstrom": 0.045, "quench_ps": 13.8, "structure_from_learned_potential": {"lattice_angstrom": [[10.88, 0.0, 0.0], [0.0, 10.88, 0.0], [0.0, 0.0, 32.581]], "sites_fractional": [["Si", 0.0227, 0.0226, 0.4236], ["Si", 0.2311, 0.2262, 0.4169], ["Si", 0.9766, 0.4932, 0.4184], ["Si", 0.2905, 0.7551, 0.4201], ["Si", 0.464, 0.9792, 0.4269], ["Si", 0.7692, 0.2829, 0.421], ["Si", 0.5373, 0.5198, 0.4093], ["Si", 0.7362, 0.726, 0.4164], ["Si", 0.1268, 0.3816, 0.3789], ["Si", 0.3712, 0.1144, 0.3767], ["Si", 0.1287, 0.8685, 0.3825], ["Si", 0.3883, 0.63, 0.3717], ["Si", 0.6354, 0.37, 0.3717], ["Si", 0.8749, 0.1272, 0.3812], ["Si", 0.6222, 0.8823, 0.3822], ["Si", 0.8759, 0.6266, 0.3732], ["Si", 0.9998, 0.2519, 0.3365], ["Si", 0.2453, 0.9931, 0.3352], ["Si", 0.0044, 0.7548, 0.3354], ["Si", 0.2525, 0.5015, 0.3347], ["Si", 0.4969, 0.2456, 0.3348], ["Si", 0.7504, 0.0021, 0.3376], ["Si", 0.5099, 0.7604, 0.3335], ["Si", 0.7537, 0.501, 0.3316], ["Si", 0.125, 0.125, 0.2922], ["Si", 0.375, 0.375, 0.2922], ["Si", 0.125, 0.625, 0.2922], ["Si", 0.375, 0.875, 0.2922], ["Si", 0.625, 0.125, 0.2922], ["Si", 0.875, 0.375, 0.2922], ["Si", 0.625, 0.625, 0.2922], ["Si", 0.875, 0.875, 0.2922], ["Si", 0.0, 0.0, 0.2504], ["Si", 0.25, 0.25, 0.2504], ["Si", 0.0, 0.5, 0.2504], ["Si", 0.25, 0.75, 0.2504], ["Si", 0.5, 0.0, 0.2504], ["Si", 0.75, 0.25, 0.2504], ["Si", 0.5, 0.5, 0.2504], ["Si", 0.75, 0.75, 0.2504], ["Si", 0.125, 0.375, 0.2087], ["Si", 0.375, 0.125, 0.2087], ["Si", 0.125, 0.875, 0.2087], ["Si", 0.375, 0.625, 0.2087], ["Si", 0.625, 0.375, 0.2087], ["Si", 0.875, 0.125, 0.2087], ["Si", 0.625, 0.875, 0.2087], ["Si", 0.875, 0.625, 0.2087], ["Si", 0.0, 0.25, 0.167], ["Si", 0.25, 0.0, 0.167], ["Si", 0.0, 0.75, 0.167], ["Si", 0.25, 0.5, 0.167], ["Si", 0.5, 0.25, 0.167], ["Si", 0.75, 0.0, 0.167], ["Si", 0.5, 0.75, 0.167], ["Si", 0.75, 0.5, 0.167], ["Si", 0.125, 0.125, 0.1252], ["Si", 0.375, 0.375, 0.1252], ["Si", 0.125, 0.625, 0.1252], ["Si", 0.375, 0.875, 0.1252], ["Si", 0.625, 0.125, 0.1252], ["Si", 0.875, 0.375, 0.1252], ["Si", 0.625, 0.625, 0.1252], ["Si", 0.875, 0.875, 0.1252], ["Si", 0.9968, 0.002, 0.0812], ["Si", 0.2458, 0.2539, 0.084], ["Si", 0.9966, 0.5056, 0.0833], ["Si", 0.2477, 0.7522, 0.0833], ["Si", 0.5009, 0.9977, 0.0861], ["Si", 0.75, 0.2509, 0.0824], ["Si", 0.5006, 0.5007, 0.0823], ["Si", 0.7512, 0.7499, 0.0814], ["Si", 0.1233, 0.3831, 0.0419], ["Si", 0.3708, 0.119, 0.0474], ["Si", 0.1196, 0.8728, 0.0402], ["Si", 0.3796, 0.633, 0.0416], ["Si", 0.6234, 0.3745, 0.0398], ["Si", 0.8773, 0.1328, 0.0376], ["Si", 0.6243, 0.8814, 0.0422], ["Si", 0.8756, 0.6263, 0.0376], ["Si", 0.9867, 0.2817, 0.9967], ["Si", 0.2692, 0.9816, 0.0039], ["Si", 0.0212, 0.7305, 0.994], ["Si", 0.2348, 0.5281, 0.002], ["Si", 0.5027, 0.2251, 0.0049], ["Si", 0.722, 0.0293, 0.0003], ["Si", 0.4795, 0.7825, 0.9993], ["Si", 0.7682, 0.4791, 0.9975], ["Mg", 0.4082, 0.7299, 0.5053], ["O", 0.5616, 0.8939, 0.7337], ["Mg", 0.0693, 0.5933, 0.7213], ["Mg", 0.2143, 0.236, 0.8326], ["O", 0.1138, 0.1851, 0.7359], ["Mg", 0.0907, 0.6868, 0.8981], ["Mg", 0.9081, 0.4105, 0.4933], ["O", 0.9417, 0.4975, 0.6929], ["Mg", 0.7711, 0.2035, 0.5176], ["O", 0.988, 0.6959, 0.8421], ["N", 0.3728, 0.8825, 0.9825], ["Mg", 0.2966, 0.4505, 0.8762], ["O", 0.26, 0.5779, 0.598], ["N", 0.371, 0.8652, 0.4472], ["Mg", 0.7742, 0.1726, 0.6355], ["O", 0.1776, 0.8687, 0.795], ["Mg", 0.4943, 0.2322, 0.6979], ["Mg", 0.949, 0.2369, 0.5756], ["O", 0.2717, 0.644, 0.455], ["O", 0.2537, 0.0187, 0.8792], ["O", 0.4745, 0.4058, 0.6085], ["Mg", 0.8051, 0.4425, 0.5804], ["O", 0.244, 0.467, 0.5171], ["O", 0.8354, 0.2671, 0.7614], ["Mg", 0.3873, 0.4897, 0.5599], ["N", 0.8787, 0.383, 0.433], ["O", 0.2438, 0.2919, 0.5793], ["Mg", 0.008, 0.2478, 0.7809], ["O", 0.7305, 0.539, 0.8697], ["O", 0.6181, 0.1468, 0.6651], ["Mg", 0.6331, 0.6308, 0.9118], ["N", 0.7413, 0.6157, 0.6138], ["Mg", 0.2477, 0.2922, 0.7115], ["Mg", 0.5703, 0.4483, 0.8574], ["O", 0.9969, 0.9941, 0.8918], ["Mg", 0.8443, 0.3552, 0.709], ["Mg", 0.9215, 0.1135, 0.8557], ["O", 0.4558, 0.8812, 0.5337], ["O", 0.6125, 0.1303, 0.9844], ["O", 0.53, 0.018, 0.8952], ["O", 0.7277, 0.8073, 0.8896], ["O", 0.7579, 0.9787, 0.6232], ["Mg", 0.7722, 0.4028, 0.9106], ["Mg", 0.0785, 0.9624, 0.6122], ["Mg", 0.2764, 0.7759, 0.7463], ["Mg", 0.6617, 0.3333, 0.7595], ["Mg", 0.568, 0.5438, 0.6283], ["O", 0.0692, 0.2518, 0.9565], ["Mg", 0.8231, 0.907, 0.4903], ["O", 0.3284, 0.3825, 0.8222], ["O", 0.5868, 0.1488, 0.7492], ["O", 0.4856, 0.1011, 0.577], ["Mg", 0.0546, 0.0999, 0.512], ["O", 0.9716, 0.7508, 0.7327], ["Mg", 0.4412, 0.2754, 0.791], ["Mg", 0.2602, 0.0228, 0.6732], ["Mg", 0.122, 0.952, 0.8463], ["O", 0.732, 0.0282, 0.5208], ["Mg", 0.7119, 0.8046, 0.6347], ["N", 0.7746, 0.5149, 0.5224], ["O", 0.3364, 0.1894, 0.669], ["O", 0.2096, 0.2739, 0.893], ["O", 0.2636, 0.7577, 0.8989], ["Mg", 0.3883, 0.7309, 0.8523], ["O", 0.9866, 0.7642, 0.9463], ["Mg", 0.8872, 0.6536, 0.502], ["O", 0.99, 0.0565, 0.5706], ["O", 0.4977, 0.0699, 0.4661], ["Mg", 0.7851, 0.5864, 0.6805], ["Mg", 0.1923, 0.0403, 0.7687], ["Mg", 0.2963, 0.9373, 0.504], ["O", 0.4851, 0.8697, 0.8241], ["Mg", 0.3198, 0.5024, 0.7762], ["Mg", 0.6008, 0.4695, 0.502], ["O", 0.7572, 0.9603, 0.9577], ["O", 0.4654, 0.6143, 0.6712], ["O", 0.622, 0.3086, 0.8974], ["O", 0.1285, 0.1288, 0.4364], ["Mg", 0.2996, 0.1156, 0.5797], ["Mg", 0.7108, 0.2396, 0.8515], ["O", 0.0795, 0.987, 0.6721], ["O", 0.1317, 0.6288, 0.9867], ["Mg", 0.5594, 0.2729, 0.5763], ["O", 0.5345, 0.7339, 0.9537], ["Mg", 0.0476, 0.7516, 0.7878], ["Mg", 0.8283, 0.9713, 0.5692], ["O", 0.263, 0.9658, 0.6117], ["O", 0.0334, 0.6209, 0.5465], ["Mg", 0.6114, 0.8929, 0.9281], ["O", 0.8272, 0.0054, 0.7292], ["O", 0.877, 0.2772, 0.88], ["Mg", 0.9754, 0.0988, 0.7023], ["N", 0.4526, 0.5756, 0.8806], ["Mg", 0.4514, 0.0138, 0.7598], ["Mg", 0.3687, 0.6374, 0.9312], ["Mg", 0.2871, 0.2793, 0.5191], ["Mg", 0.2966, 0.9165, 0.9254], ["O", 0.4894, 0.4499, 0.4514], ["O", 0.4819, 0.326, 0.5226], ["O", 0.1263, 0.5181, 0.8841], ["O", 0.9765, 0.9846, 0.4701], ["O", 0.1971, 0.7004, 0.6953], ["N", 0.4115, 0.368, 0.7363], ["Mg", 0.667, 0.9138, 0.842], ["O", 0.4285, 0.654, 0.7617], ["Mg", 0.9131, 0.6882, 0.5868], ["O", 0.2363, 0.7752, 0.5269], ["Mg", 0.406, 0.0176, 0.8497], ["Mg", 0.0591, 0.8101, 0.6799], ["O", 0.0666, 0.3569, 0.8217], ["Mg", 0.128, 0.1094, 0.916], ["O", 0.0121, 0.5568, 0.4643], ["Mg", 0.2542, 0.3012, 0.9508], ["O", 0.0347, 0.7852, 0.6177], ["Mg", 0.508, 0.5196, 0.72], ["Mg", 0.3121, 0.4679, 0.461], ["Mg", 0.5814, 0.032, 0.6215], ["O", 0.1994, 0.419, 0.6698], ["Mg", 0.8041, 0.6874, 0.8453], ["Mg", 0.043, 0.3549, 0.8832], ["O", 0.7324, 0.7864, 0.7982], ["O", 0.6308, 0.6227, 0.43], ["Mg", 0.1612, 0.7186, 0.5783], ["O", 0.5312, 0.8615, 0.6336], ["O", 0.7574, 0.0729, 0.832], ["Mg", 0.5281, 0.7786, 0.6879], ["O", 0.8229, 0.7938, 0.5442], ["O", 0.6019, 0.3288, 0.8137], ["Mg", 0.7613, 0.1056, 0.7735], ["O", 0.2117, 0.043, 0.9627], ["O", 0.6834, 0.4507, 0.7126], ["Mg", 0.5419, 0.1762, 0.9238], ["Mg", 0.5598, 0.7713, 0.7787], ["Mg", 0.8792, 0.887, 0.9201], ["O", 0.8727, 0.3745, 0.9813], ["O", 0.9522, 0.2505, 0.5153], ["Mg", 0.8056, 0.8227, 0.7402], ["Mg", 0.1509, 0.6278, 0.5], ["Mg", 0.5017, 0.2555, 0.4654], ["O", 0.0681, 0.1067, 0.8168], ["O", 0.9116, 0.239, 0.6686], ["O", 0.8071, 0.7622, 0.4585], ["Mg", 0.3187, 0.3342, 0.6314], ["O", 0.5101, 0.6049, 0.5337], ["O", 0.1551, 0.5955, 0.7759], ["O", 0.236, 0.0973, 0.5223], ["O", 0.4241, 0.2505, 0.9632], ["Mg", 0.026, 0.3865, 0.6537], ["Mg", 0.5525, 0.0243, 0.5236], ["Mg", 0.4068, 0.8775, 0.5906], ["O", 0.7161, 0.748, 0.6925], ["Mg", 0.1352, 0.4599, 0.5694], ["Mg", 0.2836, 0.586, 0.6588], ["O", 0.2947, 0.4816, 0.9585], ["O", 0.3503, 0.117, 0.8009], ["O", 0.3068, 0.2847, 0.4564], ["O", 0.6894, 0.2562, 0.4639], ["Mg", 0.0763, 0.5319, 0.826], ["N", 0.7508, 0.2572, 0.5802], ["Mg", 0.681, 0.6592, 0.5509], ["O", 0.3074, 0.9556, 0.7277], ["O", 0.7168, 0.5255, 0.954], ["O", 0.9847, 0.4028, 0.5963], ["Mg", 0.6608, 0.0238, 0.7063]]}, "structure_after_r2scan": {"lattice_angstrom": [[10.88, 0.0, 0.0], [0.0, 10.88, 0.0], [0.0, 0.0, 32.581]], "sites_fractional": [["Si", 0.0207, 0.0204, 0.4223], ["Si", 0.2292, 0.224, 0.4155], ["Si", 0.9743, 0.4905, 0.4176], ["Si", 0.288, 0.7533, 0.4193], ["Si", 0.4615, 0.9786, 0.4259], ["Si", 0.7654, 0.2804, 0.4198], ["Si", 0.534, 0.5194, 0.4087], ["Si", 0.734, 0.7247, 0.4151], ["Si", 0.1256, 0.381, 0.3786], ["Si", 0.3701, 0.1134, 0.376], ["Si", 0.1265, 0.8654, 0.3826], ["Si", 0.3853, 0.629, 0.3713], ["Si", 0.6324, 0.3695, 0.3713], ["Si", 0.8723, 0.1251, 0.381], ["Si", 0.6208, 0.8826, 0.3822], ["Si", 0.8748, 0.6252, 0.3728], ["Si", 0.9985, 0.2503, 0.3363], ["Si", 0.2436, 0.9912, 0.3349], ["Si", 0.0028, 0.7534, 0.3348], ["Si", 0.2511, 0.5, 0.3342], ["Si", 0.4956, 0.2448, 0.3342], ["Si", 0.7495, 0.0008, 0.3369], ["Si", 0.5091, 0.7591, 0.3334], ["Si", 0.7523, 0.4999, 0.3313], ["Si", 0.125, 0.125, 0.2922], ["Si", 0.375, 0.375, 0.2922], ["Si", 0.125, 0.625, 0.2922], ["Si", 0.375, 0.875, 0.2922], ["Si", 0.625, 0.125, 0.2922], ["Si", 0.875, 0.375, 0.2922], ["Si", 0.625, 0.625, 0.2922], ["Si", 0.875, 0.875, 0.2922], ["Si", 0.0, 0.0, 0.2504], ["Si", 0.25, 0.25, 0.2504], ["Si", 0.0, 0.5, 0.2504], ["Si", 0.25, 0.75, 0.2504], ["Si", 0.5, 0.0, 0.2504], ["Si", 0.75, 0.25, 0.2504], ["Si", 0.5, 0.5, 0.2504], ["Si", 0.75, 0.75, 0.2504], ["Si", 0.125, 0.375, 0.2087], ["Si", 0.375, 0.125, 0.2087], ["Si", 0.125, 0.875, 0.2087], ["Si", 0.375, 0.625, 0.2087], ["Si", 0.625, 0.375, 0.2087], ["Si", 0.875, 0.125, 0.2087], ["Si", 0.625, 0.875, 0.2087], ["Si", 0.875, 0.625, 0.2087], ["Si", 0.0, 0.25, 0.167], ["Si", 0.25, 0.0, 0.167], ["Si", 0.0, 0.75, 0.167], ["Si", 0.25, 0.5, 0.167], ["Si", 0.5, 0.25, 0.167], ["Si", 0.75, 0.0, 0.167], ["Si", 0.5, 0.75, 0.167], ["Si", 0.75, 0.5, 0.167], ["Si", 0.125, 0.125, 0.1252], ["Si", 0.375, 0.375, 0.1252], ["Si", 0.125, 0.625, 0.1252], ["Si", 0.375, 0.875, 0.1252], ["Si", 0.625, 0.125, 0.1252], ["Si", 0.875, 0.375, 0.1252], ["Si", 0.625, 0.625, 0.1252], ["Si", 0.875, 0.875, 0.1252], ["Si", 0.9972, 0.0009, 0.0811], ["Si", 0.2459, 0.2538, 0.0841], ["Si", 0.9969, 0.5043, 0.0829], ["Si", 0.247, 0.7525, 0.0823], ["Si", 0.5018, 0.997, 0.0862], ["Si", 0.7499, 0.2504, 0.0825], ["Si", 0.4996, 0.5011, 0.0823], ["Si", 0.7517, 0.7495, 0.0816], ["Si", 0.1204, 0.3775, 0.0411], ["Si", 0.3726, 0.1208, 0.0481], ["Si", 0.1207, 0.8762, 0.0383], ["Si", 0.3759, 0.6286, 0.0403], ["Si", 0.6237, 0.3752, 0.0403], ["Si", 0.8751, 0.1297, 0.0376], ["Si", 0.6232, 0.8778, 0.0419], ["Si", 0.8751, 0.6255, 0.0372], ["Si", 0.9806, 0.2775, 0.9957], ["Si", 0.2732, 0.9884, 0.0031], ["Si", 0.0224, 0.7276, 0.9942], ["Si", 0.2303, 0.5204, 0.0005], ["Si", 0.5058, 0.2257, 0.0056], ["Si", 0.7205, 0.0257, 0.0], ["Si", 0.4764, 0.7811, 0.9996], ["Si", 0.7665, 0.478, 0.9975], ["Mg", 0.4016, 0.724, 0.5045], ["O", 0.5501, 0.8906, 0.7331], ["Mg", 0.0635, 0.5867, 0.7206], ["Mg", 0.2096, 0.2343, 0.8335], ["O", 0.1047, 0.1838, 0.7354], ["Mg", 0.094, 0.6836, 0.9011], ["Mg", 0.8995, 0.4049, 0.4919], ["O", 0.9339, 0.4928, 0.6921], ["Mg", 0.7644, 0.1982, 0.5169], ["O", 0.9838, 0.692, 0.8424], ["N", 0.3731, 0.8846, 0.9834], ["Mg", 0.2932, 0.4435, 0.8807], ["O", 0.2534, 0.5739, 0.597], ["N", 0.3676, 0.8649, 0.4456], ["Mg", 0.764, 0.1672, 0.6346], ["O", 0.1675, 0.8639, 0.7934], ["Mg", 0.4846, 0.2302, 0.6967], ["Mg", 0.9405, 0.2318, 0.575], ["O", 0.2704, 0.6436, 0.4551], ["O", 0.2434, 0.0101, 0.8772], ["O", 0.4674, 0.3994, 0.6079], ["Mg", 0.7982, 0.4369, 0.5793], ["O", 0.2394, 0.4633, 0.5158], ["O", 0.8278, 0.2645, 0.7609], ["Mg", 0.3811, 0.4847, 0.5592], ["N", 0.8756, 0.3806, 0.4311], ["O", 0.2368, 0.2874, 0.578], ["Mg", 0.0008, 0.2455, 0.7815], ["O", 0.7243, 0.5316, 0.8696], ["O", 0.6076, 0.1411, 0.6641], ["Mg", 0.6264, 0.6238, 0.912], ["N", 0.7339, 0.6104, 0.6129], ["Mg", 0.2388, 0.2905, 0.7112], ["Mg", 0.5611, 0.4427, 0.8574], ["O", 0.9887, 0.9875, 0.8913], ["Mg", 0.8366, 0.3505, 0.708], ["Mg", 0.9141, 0.1083, 0.8559], ["O", 0.4512, 0.8751, 0.5328], ["O", 0.6136, 0.1296, 0.9847], ["O", 0.4967, 0.005, 0.9017], ["O", 0.7226, 0.804, 0.8885], ["O", 0.7473, 0.9721, 0.622], ["Mg", 0.7647, 0.3956, 0.9108], ["Mg", 0.0708, 0.9567, 0.6118], ["Mg", 0.2681, 0.7748, 0.7456], ["Mg", 0.6515, 0.3293, 0.7577], ["Mg", 0.5614, 0.5357, 0.6286], ["O", 0.0562, 0.2438, 0.9542], ["Mg", 0.82, 0.9045, 0.4891], ["O", 0.3267, 0.3816, 0.8245], ["O", 0.5792, 0.1459, 0.7479], ["O", 0.4785, 0.0966, 0.5757], ["Mg", 0.0493, 0.0961, 0.5119], ["O", 0.9637, 0.7437, 0.732], ["Mg", 0.4337, 0.2744, 0.7912], ["Mg", 0.2512, 0.0199, 0.6727], ["Mg", 0.1113, 0.9441, 0.8453], ["O", 0.7268, 0.023, 0.5199], ["Mg", 0.7013, 0.7983, 0.6341], ["N", 0.7681, 0.5104, 0.5213], ["O", 0.3268, 0.1862, 0.6683], ["O", 0.2078, 0.2654, 0.8938], ["O", 0.2664, 0.7588, 0.9018], ["Mg", 0.3874, 0.7273, 0.8559], ["O", 0.9832, 0.7614, 0.9467], ["Mg", 0.8812, 0.6487, 0.5012], ["O", 0.9827, 0.051, 0.5701], ["O", 0.4953, 0.0673, 0.4655], ["Mg", 0.778, 0.5828, 0.6795], ["Mg", 0.1819, 0.0376, 0.7687], ["Mg", 0.292, 0.9333, 0.5029], ["O", 0.4823, 0.8649, 0.8254], ["Mg", 0.3135, 0.4988, 0.7773], ["Mg", 0.5946, 0.4645, 0.5017], ["O", 0.7528, 0.9593, 0.9564], ["O", 0.4564, 0.609, 0.67], ["O", 0.6156, 0.298, 0.896], ["O", 0.1257, 0.1271, 0.4344], ["Mg", 0.2931, 0.1104, 0.5787], ["Mg", 0.7083, 0.241, 0.8493], ["O", 0.0707, 0.983, 0.6715], ["O", 0.1307, 0.6248, 0.9845], ["Mg", 0.5523, 0.2677, 0.5755], ["O", 0.5316, 0.7315, 0.954], ["Mg", 0.0403, 0.743, 0.7873], ["Mg", 0.8207, 0.965, 0.5686], ["O", 0.2556, 0.9607, 0.6108], ["O", 0.0275, 0.6165, 0.5457], ["Mg", 0.6071, 0.8865, 0.9284], ["O", 0.8182, 0.0013, 0.7284], ["O", 0.8718, 0.2727, 0.8795], ["Mg", 0.9675, 0.0958, 0.7018], ["N", 0.4501, 0.5712, 0.8827], ["Mg", 0.442, 0.0141, 0.7582], ["Mg", 0.3672, 0.6339, 0.9339], ["Mg", 0.2839, 0.2749, 0.518], ["Mg", 0.3206, 0.9274, 0.9239], ["O", 0.4854, 0.4491, 0.4506], ["O", 0.4769, 0.3215, 0.5216], ["O", 0.1227, 0.5143, 0.8854], ["O", 0.9738, 0.9822, 0.4689], ["O", 0.1899, 0.6972, 0.6947], ["N", 0.4019, 0.3643, 0.7362], ["Mg", 0.668, 0.9028, 0.8393], ["O", 0.4211, 0.6513, 0.76], ["Mg", 0.9058, 0.6822, 0.5861], ["O", 0.2308, 0.772, 0.5268], ["Mg", 0.3972, 0.0126, 0.8489], ["Mg", 0.0506, 0.8057, 0.6797], ["O", 0.0633, 0.351, 0.8229], ["Mg", 0.1232, 0.0979, 0.9152], ["O", 0.0081, 0.5536, 0.4634], ["Mg", 0.251, 0.2768, 0.9531], ["O", 0.0265, 0.7796, 0.6173], ["Mg", 0.4967, 0.5162, 0.7193], ["Mg", 0.3071, 0.4652, 0.4596], ["Mg", 0.5702, 0.0253, 0.6207], ["O", 0.1907, 0.4161, 0.6688], ["Mg", 0.7998, 0.6787, 0.8453], ["Mg", 0.0407, 0.3481, 0.8862], ["O", 0.726, 0.7778, 0.7969], ["O", 0.6277, 0.6227, 0.4285], ["Mg", 0.1529, 0.7135, 0.5776], ["O", 0.5204, 0.8546, 0.6328], ["O", 0.7481, 0.0689, 0.8312], ["Mg", 0.5179, 0.7729, 0.6877], ["O", 0.8176, 0.7891, 0.5433], ["O", 0.5961, 0.3285, 0.8123], ["Mg", 0.7532, 0.1031, 0.7725], ["O", 0.2297, 0.0634, 0.9617], ["O", 0.6738, 0.4447, 0.71], ["Mg", 0.5366, 0.1687, 0.9249], ["Mg", 0.5505, 0.7681, 0.7782], ["Mg", 0.8735, 0.8799, 0.9199], ["O", 0.8694, 0.3733, 0.9804], ["O", 0.9454, 0.2456, 0.5145], ["Mg", 0.799, 0.8171, 0.7393], ["Mg", 0.1458, 0.6236, 0.4993], ["Mg", 0.4982, 0.2527, 0.4642], ["O", 0.0577, 0.1, 0.8158], ["O", 0.9027, 0.2341, 0.6674], ["O", 0.8034, 0.7592, 0.4577], ["Mg", 0.3096, 0.3302, 0.6304], ["O", 0.5035, 0.6002, 0.5334], ["O", 0.1466, 0.5874, 0.7757], ["O", 0.2304, 0.0925, 0.5213], ["O", 0.4278, 0.253, 0.964], ["Mg", 0.018, 0.3823, 0.6526], ["Mg", 0.5472, 0.0189, 0.5229], ["Mg", 0.3965, 0.8671, 0.5893], ["O", 0.7063, 0.7436, 0.6919], ["Mg", 0.1285, 0.4551, 0.568], ["Mg", 0.2752, 0.5831, 0.6578], ["O", 0.288, 0.4698, 0.9572], ["O", 0.3442, 0.1148, 0.8006], ["O", 0.3037, 0.2813, 0.4554], ["O", 0.6865, 0.2546, 0.463], ["Mg", 0.0726, 0.5264, 0.8278], ["N", 0.7433, 0.2521, 0.5791], ["Mg", 0.6746, 0.6536, 0.5504], ["O", 0.2974, 0.9551, 0.7273], ["O", 0.7115, 0.5211, 0.9539], ["O", 0.9782, 0.398, 0.5953], ["Mg", 0.6512, 0.019, 0.7057]]}, "definitions": "The barrier for holes is the channel's valence edge less the insulator's, and that for electrons is the insulator's conduction edge less the channel's. By our own rule, the glass's valence edge passes over one filled level for every 20 anions, which in oxides usually puts it 0.2 to 0.7 eV under the highest, and with nitrogen can put it further. Its conduction edge passes over up to as many empty levels that are spread over fewer than ten atoms.", "run_times": ["r²SCAN and HSE06 on the channel's crystal in our DFT code (8 atoms): 26 s on 16 vCPUs (Intel Xeon).", "melt, quench and vibrations of the glass with PET-MAD, 6 runs (133 atoms): 2,557 to 3,021 s each on 4 vCPUs (AMD EPYC).", "r²SCAN relaxation of the glass in our DFT code, 6 runs (133 atoms): 213 to 528 s each on 16 vCPUs (AMD EPYC).", "levels of the glass in our DFT code, once with HSE06 and twice with dielectric-dependent PBE0, 6 runs (133 atoms): 305 to 602 s each on 16 vCPUs (AMD EPYC).", "melt and quench of the insulator on the channel with PET-MAD, 10 runs (252 atoms): 583 to 1,284 s each on 16 vCPUs (AMD EPYC, Intel Xeon).", "r²SCAN relaxation of the stack in our DFT code, 10 runs (252 atoms): 87 to 250 s each on 16 vCPUs (AMD EPYC, Intel Xeon)."]}